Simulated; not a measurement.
{"formula": "Cu12Al3Si", "space_group": "P4/mmm", "property": "relaxed structure and formation energy", "method": {"name": "r²SCAN", "program": "dft", "known_error": "On alloys and other crystals with few anions or none in our tests, it missed measured formation enthalpies by 0.05 eV per atom and volumes by 1.5% on average. Its competing phases and elements may have used any of our builds. Put on one zero, their energies agreed within 0.13 meV per atom in nine of ten, but about one magnetic run in fifty ended in another state."}, "notes": ["A learned potential took the relaxation's first steps, and DFT finished it. No distortion of lower symmetry was looked for, except any that an order of spins or orbitals brings, so the crystal may be unstable against one.", "The hull is built from a list of measured and predicted phases of these elements, in the same method. Most of those were relaxed by a learned potential and then loosely by DFT, which in a few left the potential's cell as it was.", "In our tests the cohesive energies of 22 transition metals missed by 0.4 eV per atom on average, and a compound carries its elements' errors in proportion.", "The states at the Fermi level are averaged over about 0.1 eV.", "A label such as Cu1 counts that element's sites, in the structure's order.", "The formation energy is relative to fcc Cu, fcc Al and diamond Si.", "Our list of phases has no other structure of this formula, so none was compared."], "values": {"formation_energy_eV_per_atom": -0.155, "energy_above_hull_meV_per_atom": 16, "cohesive_energy_eV_per_atom": 4.04, "band_gap_eV": 0.0, "states_at_fermi_level_per_eV_per_atom": 0.28, "unenhanced_sommerfeld_coefficient_mJ_per_K2_per_mol_of_atoms": 0.66, "density_g_per_cm3": 7.57, "volume_Å3_per_atom": 11.95, "magnetic_order": "none", "dimensions_of_bonding": 3, "is_polar": false, "nearest_neighbours_Å": {"Cu–Cu": 2.53, "Cu–Si": 2.53, "Cu–Al": 2.57}, "neighbours": {"Cu1, Cu3 and Cu4": "4 Al at 2.57 to 2.58 Å and 8 Cu at 2.57 to 2.58 Å [cuboctahedron]", "Cu2": "8 Cu at 2.53 Å and 4 Si at 2.57 Å [cuboctahedron]", "Cu5": "8 Cu (2 at 2.53, 4 at 2.57 and 2 at 2.58 Å), 2 Si at 2.53 Å and 2 Al at 2.59 Å [cuboctahedron]", "Al1 and Al2": "12 Cu at 2.57 to 2.59 Å [cuboctahedron]", "Si": "12 Cu (8 at 2.53 and 4 at 2.57 Å) [cuboctahedron]"}, "shortest_distances_of_other_pairs_Å": {"Al–Si": 3.6, "Al–Al": 3.63, "Si–Si": 3.63}, "lowest_mixture_of_other_formulas": [{"formula": "Cu3Al", "space_group": "Pmmn", "share_of_atoms": 0.417, "formation_energy_eV_per_atom": -0.199, "structure_is_from": "the Materials Project"}, {"formula": "Cu4Si", "space_group": "P2_13", "share_of_atoms": 0.312, "formation_energy_eV_per_atom": -0.081, "structure_is_from": "our own calculations"}, {"formula": "Cu9Al4", "space_group": "P-43m", "share_of_atoms": 0.271, "formation_energy_eV_per_atom": -0.23, "structure_is_from": "the Materials Project"}], "energy_above_that_mixture_meV_per_atom": 16}, "structure": {"cell": {"a": 3.631, "c": 14.506}, "sites": [["Cu", "1a", 0, 0, 0], ["Cu", "1b", 0, 0, 0.5], ["Cu", "2g", 0, 0, 0.2528], ["Cu", "4i", 0, 0.5, 0.1261], ["Cu", "4i", 0, 0.5, 0.3789], ["Al", "1c", 0.5, 0.5, 0], ["Al", "2h", 0.5, 0.5, 0.2516], ["Si", "1d", 0.5, 0.5, 0.5]], "relaxed_in": "r²SCAN", "before_relaxation": {"source": "a calculated one from the Alexandria database", "space_group": "P4/mmm", "cell": {"a": 3.691, "c": 14.527}, "sites": [["Cu", "1a", 0, 0, 0], ["Cu", "1b", 0, 0, 0.5], ["Cu", "2g", 0, 0, 0.2539], ["Cu", "4i", 0, 0.5, 0.1268], ["Cu", "4i", 0, 0.5, 0.3794], ["Al", "1c", 0.5, 0.5, 0], ["Al", "2h", 0.5, 0.5, 0.2528], ["Si", "1d", 0.5, 0.5, 0.5]]}}, "notes_on_the_results": {"notes": ["The relaxed crystal is itself among the listed phases, one from Alexandria.", "No lower state came from starting with parallel spins."]}, "run_times": {"relaxation_and_ground_state": ["The learned potential PET-MAD, first guess at the structure, which DFT may not use (16 atoms): 11 s on 4 vCPUs (Intel Xeon).", "r²SCAN single point, 4 runs (16 atoms): from 10 s (50 k-points, spin-polarised) to 64 s (1,176 k-points) on 4 vCPUs, summing to 1.8 min.", "r²SCAN single point (16 atoms, 196 k-points, spin-polarised, light settings): 8 s on 16 vCPUs (Intel Xeon).", "r²SCAN relaxation (16 atoms, 200 k-points, 5 steps): 18 s on 4 vCPUs (Intel Xeon 6975P-C).", "r²SCAN single point with band energies (16 atoms, 256 k-points, bands at 130 k-points): 10 s on 16 vCPUs (AMD EPYC).", "Together these used 14 vCPU-minutes."]}}